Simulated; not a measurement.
{"material": "amorphous Y₀.₆Be₀.₄O₁.₃ on GaN", "family": "amorphous insulators on GaN and silicon carbide", "design": {"channel": "GaN", "host": "Y", "guest": "Be", "share": 0.4, "nitrogen": 0}, "what": "one periodic stack of amorphous Y₀.₆Be₀.₄O₁.₃ and GaN(0001), with two interfaces", "formula": "Be20Ga120Y30H18N120O74", "method": "Quenched from the melt with the learned potential PET-MAD, and partly relaxed in r²SCAN with the channel's inner planes held. The barriers use this stack's line-up, HSE06 edges for the channel, and dielectric-dependent PBE0 edges for the vibrating glass. The channel is two mirrored halves, whose backs are capped with hydrogen and face each other across a gap.", "check_against_measurements": {"summary": "Barriers for holes were compared with 18 photoemission values from three groups, mostly of simple oxides on GaN. A change of insulator within one group's values was 0.63 eV off, against 1.03 eV for predicting no change, but among the metal oxides alone it was hardly better than predicting no change. Barriers for electrons failed the same check (1.6 eV off, no better than no change), and oxynitrides, the interface's own dipole and the other properties are unchecked.", "properties": {"barrier for holes": {"bar": "missed, with an error in a change of 0.63 eV, where 0.5 was allowed and predicting no change gives 1.03", "least_change_taken_as_resolved": "0.65 eV"}}, "failed": {"barrier for electrons": "an error in a change of 1.63 eV, against a bar of 0.50 and 1.60 for predicting no change"}}, "known_limit": "Against 12 measured cases on GaN and SiC, ten of this method's conduction edges were within about 0.8 eV, as often high as low. MgO's was about 3 eV too low, and that of an oxide of Al and Ti 1.5 eV too high. So a change in the barrier for electrons between insulators was no better than predicting none.", "caveats": ["By our own rule, a cell is partly crystallised if its cations' strongest Bragg peak is over half a perfect crystal's. Glassy ones have 0.15 to 0.4 of it, and some lie between.", "The hybrid's gaps of these glasses can miss those of real films by about 2 eV either way. Silica's is 9.9 eV against a measured 8.9 (Afanas'ev and Stesmans, 2000), and MgO's barriers on GaN are 2.3 eV for holes and 0.1 for electrons, against a measured 1.2 and 2.8 (Supardan and colleagues, 2019)."], "quench_ps": 13.8, "partly_crystallised": false, "strongest_bragg_peak_of_the_cations": 0.181, "barriers_ev": {"electrons": 1.606, "holes": 1.585}, "r2scan_gap_at_one_k_point_ev": 2.404, "largest_force_left_ev_angstrom": 0.123, "structure_from_learned_potential": {"lattice_angstrom": [[9.567, 5.524, 0.0], [-9.567, 5.524, 0.0], [0.0, 0.0, 44.631]], "sites_fractional": [["Ga", 0.0067, 0.5058, 0.6271], ["Ga", 0.1688, 0.8411, 0.6299], ["Ga", 0.0069, 0.008, 0.6304], ["Ga", 0.1706, 0.3371, 0.6278], ["Ga", 0.3452, 0.6688, 0.6243], ["Ga", 0.3357, 0.1709, 0.629], ["Ga", 0.5038, 0.5014, 0.6316], ["Ga", 0.6697, 0.8376, 0.6286], ["Ga", 0.5015, 0.0006, 0.6289], ["Ga", 0.6778, 0.3387, 0.631], ["Ga", 0.8349, 0.6676, 0.6281], ["Ga", 0.8392, 0.175, 0.6245], ["N", 0.1761, 0.6754, 0.6151], ["N", 0.3359, 0.004, 0.6149], ["N", 0.1689, 0.1695, 0.6136], ["N", 0.3399, 0.4992, 0.6132], ["N", 0.5075, 0.8392, 0.6127], ["N", 0.5082, 0.3376, 0.6165], ["N", 0.6661, 0.6687, 0.6151], ["N", 0.8379, 0.0026, 0.615], ["N", 0.666, 0.1679, 0.6141], ["N", 0.8391, 0.5042, 0.6134], ["N", 0.0019, 0.8388, 0.6153], ["N", 0.0092, 0.3416, 0.6122], ["Ga", 0.1674, 0.6681, 0.5705], ["Ga", 0.3336, 0.0005, 0.571], ["Ga", 0.1667, 0.1667, 0.5705], ["Ga", 0.3344, 0.4987, 0.57], ["Ga", 0.5018, 0.835, 0.5697], ["Ga", 0.5016, 0.3344, 0.5718], ["Ga", 0.6656, 0.6662, 0.5711], ["Ga", 0.8343, 0.9995, 0.5706], ["Ga", 0.6655, 0.167, 0.5705], ["Ga", 0.8334, 0.4999, 0.5703], ["Ga", 0.0004, 0.8344, 0.5711], ["Ga", 0.0022, 0.3351, 0.5694], ["N", 0.0, 0.5, 0.5561], ["N", 0.1667, 0.8333, 0.5561], ["N", 0.0, 0.0, 0.5561], ["N", 0.1667, 0.3333, 0.5561], ["N", 0.3333, 0.6667, 0.5561], ["N", 0.3333, 0.1667, 0.5561], ["N", 0.5, 0.5, 0.5561], ["N", 0.6667, 0.8333, 0.5561], ["N", 0.5, 0.0, 0.5561], ["N", 0.6667, 0.3333, 0.5561], ["N", 0.8333, 0.6667, 0.5561], ["N", 0.8333, 0.1667, 0.5561], ["Ga", 0.0, 0.5, 0.5123], ["Ga", 0.1667, 0.8333, 0.5123], ["Ga", 0.0, 0.0, 0.5123], ["Ga", 0.1667, 0.3333, 0.5123], ["Ga", 0.3333, 0.6667, 0.5123], ["Ga", 0.3333, 0.1667, 0.5123], ["Ga", 0.5, 0.5, 0.5123], ["Ga", 0.6667, 0.8333, 0.5123], ["Ga", 0.5, 0.0, 0.5123], ["Ga", 0.6667, 0.3333, 0.5123], ["Ga", 0.8333, 0.6667, 0.5123], ["Ga", 0.8333, 0.1667, 0.5123], ["N", 0.1667, 0.6667, 0.4979], ["N", 0.3333, 1.0, 0.4979], ["N", 0.1667, 0.1667, 0.4979], ["N", 0.3333, 0.5, 0.4979], ["N", 0.5, 0.8333, 0.4979], ["N", 0.5, 0.3333, 0.4979], ["N", 0.6667, 0.6667, 0.4979], ["N", 0.8333, 1.0, 0.4979], ["N", 0.6667, 0.1667, 0.4979], ["N", 0.8333, 0.5, 0.4979], ["N", 0.0, 0.8333, 0.4979], ["N", 1.0, 0.3333, 0.4979], ["Ga", 0.1667, 0.6667, 0.4541], ["Ga", 0.3333, 1.0, 0.4541], ["Ga", 0.1667, 0.1667, 0.4541], ["Ga", 0.3333, 0.5, 0.4541], ["Ga", 0.5, 0.8333, 0.4541], ["Ga", 0.5, 0.3333, 0.4541], ["Ga", 0.6667, 0.6667, 0.4541], ["Ga", 0.8333, 1.0, 0.4541], ["Ga", 0.6667, 0.1667, 0.4541], ["Ga", 0.8333, 0.5, 0.4541], ["Ga", 0.0, 0.8333, 0.4541], ["Ga", 1.0, 0.3333, 0.4541], ["N", 0.0, 0.5, 0.4397], ["N", 0.1667, 0.8333, 0.4397], ["N", 0.0, 0.0, 0.4397], ["N", 0.1667, 0.3333, 0.4397], ["N", 0.3333, 0.6667, 0.4397], ["N", 0.3333, 0.1667, 0.4397], ["N", 0.5, 0.5, 0.4397], ["N", 0.6667, 0.8333, 0.4397], ["N", 0.5, 0.0, 0.4397], ["N", 0.6667, 0.3333, 0.4397], ["N", 0.8333, 0.6667, 0.4397], ["N", 0.8333, 0.1667, 0.4397], ["Ga", 0.0, 0.5, 0.3959], ["Ga", 0.1667, 0.8333, 0.3959], ["Ga", 0.0, 0.0, 0.3959], ["Ga", 0.1667, 0.3333, 0.3959], ["Ga", 0.3333, 0.6667, 0.3959], ["Ga", 0.3333, 0.1667, 0.3959], ["Ga", 0.5, 0.5, 0.3959], ["Ga", 0.6667, 0.8333, 0.3959], ["Ga", 0.5, 0.0, 0.3959], ["Ga", 0.6667, 0.3333, 0.3959], ["Ga", 0.8333, 0.6667, 0.3959], ["Ga", 0.8333, 0.1667, 0.3959], ["N", 0.1667, 0.6667, 0.3815], ["N", 0.3333, 1.0, 0.3815], ["N", 0.1667, 0.1667, 0.3815], ["N", 0.3333, 0.5, 0.3815], ["N", 0.5, 0.8333, 0.3815], ["N", 0.5, 0.3333, 0.3815], ["N", 0.6667, 0.6667, 0.3815], ["N", 0.8333, 1.0, 0.3815], ["N", 0.6667, 0.1667, 0.3815], ["N", 0.8333, 0.5, 0.3815], ["N", 0.0, 0.8333, 0.3815], ["N", 1.0, 0.3333, 0.3815], ["H", 0.3333, 1.0, 0.3587], ["H", 0.1667, 0.1667, 0.3587], ["H", 0.3333, 0.5, 0.3587], ["H", 0.5, 0.8333, 0.3587], ["H", 0.6667, 0.6667, 0.3587], ["H", 0.6667, 0.1667, 0.3587], ["H", 0.8333, 0.5, 0.3587], ["H", 0.0, 0.8333, 0.3587], ["H", 1.0, 0.3333, 0.3587], ["Ga", 0.0041, 0.5053, 0.9989], ["Ga", 0.1693, 0.8346, 0.9993], ["Ga", 0.9935, 0.9894, 0.9969], ["Ga", 0.1694, 0.3392, 0.9991], ["Ga", 0.3413, 0.6695, 0.9996], ["Ga", 0.3346, 0.1645, 0.9971], ["Ga", 0.4992, 0.4973, 0.0025], ["Ga", 0.6681, 0.8323, 0.0025], ["Ga", 0.5034, 0.9963, 0.9993], ["Ga", 0.6656, 0.3318, 0.0007], ["Ga", 0.8322, 0.6622, 0.0031], ["Ga", 0.8353, 0.1635, 0.9991], ["N", 0.1727, 0.6689, 0.0133], ["N", 0.3372, 0.0011, 0.0133], ["N", 0.1633, 0.1633, 0.0106], ["N", 0.3341, 0.5014, 0.0155], ["N", 0.5024, 0.8331, 0.0155], ["N", 0.4972, 0.3286, 0.0146], ["N", 0.6657, 0.664, 0.0161], ["N", 0.8366, 0.9999, 0.0146], ["N", 0.6682, 0.1645, 0.0135], ["N", 0.8352, 0.4971, 0.0151], ["N", 0.0018, 0.8315, 0.0145], ["N", 0.0006, 0.335, 0.0131], ["Ga", 0.1677, 0.667, 0.0576], ["Ga", 0.3342, 0.0006, 0.0574], ["Ga", 0.1661, 0.1659, 0.0564], ["Ga", 0.3331, 0.5004, 0.0586], ["Ga", 0.4998, 0.8332, 0.0586], ["Ga", 0.4992, 0.3319, 0.0582], ["Ga", 0.6662, 0.6663, 0.0592], ["Ga", 0.8347, 0.0007, 0.0581], ["Ga", 0.6669, 0.166, 0.0576], ["Ga", 0.8339, 0.4992, 0.0585], ["Ga", 0.001, 0.8341, 0.0581], ["Ga", 0.0002, 0.3337, 0.0574], ["N", 0.0, 0.5, 0.0725], ["N", 0.1667, 0.8333, 0.0725], ["N", 0.0, 0.0, 0.0725], ["N", 0.1667, 0.3333, 0.0725], ["N", 0.3333, 0.6667, 0.0725], ["N", 0.3333, 0.1667, 0.0725], ["N", 0.5, 0.5, 0.0725], ["N", 0.6667, 0.8333, 0.0725], ["N", 0.5, 0.0, 0.0725], ["N", 0.6667, 0.3333, 0.0725], ["N", 0.8333, 0.6667, 0.0725], ["N", 0.8333, 0.1667, 0.0725], ["Ga", 0.0, 0.5, 0.1164], ["Ga", 0.1667, 0.8333, 0.1164], ["Ga", 0.0, 0.0, 0.1164], ["Ga", 0.1667, 0.3333, 0.1164], ["Ga", 0.3333, 0.6667, 0.1164], ["Ga", 0.3333, 0.1667, 0.1164], ["Ga", 0.5, 0.5, 0.1164], ["Ga", 0.6667, 0.8333, 0.1164], ["Ga", 0.5, 0.0, 0.1164], ["Ga", 0.6667, 0.3333, 0.1164], ["Ga", 0.8333, 0.6667, 0.1164], ["Ga", 0.8333, 0.1667, 0.1164], ["N", 0.1667, 0.6667, 0.1307], ["N", 0.3333, 1.0, 0.1307], ["N", 0.1667, 0.1667, 0.1307], ["N", 0.3333, 0.5, 0.1307], ["N", 0.5, 0.8333, 0.1307], ["N", 0.5, 0.3333, 0.1307], ["N", 0.6667, 0.6667, 0.1307], ["N", 0.8333, 1.0, 0.1307], ["N", 0.6667, 0.1667, 0.1307], ["N", 0.8333, 0.5, 0.1307], ["N", 0.0, 0.8333, 0.1307], ["N", 1.0, 0.3333, 0.1307], ["Ga", 0.1667, 0.6667, 0.1746], ["Ga", 0.3333, 1.0, 0.1746], ["Ga", 0.1667, 0.1667, 0.1746], ["Ga", 0.3333, 0.5, 0.1746], ["Ga", 0.5, 0.8333, 0.1746], ["Ga", 0.5, 0.3333, 0.1746], ["Ga", 0.6667, 0.6667, 0.1746], ["Ga", 0.8333, 1.0, 0.1746], ["Ga", 0.6667, 0.1667, 0.1746], ["Ga", 0.8333, 0.5, 0.1746], ["Ga", 0.0, 0.8333, 0.1746], ["Ga", 1.0, 0.3333, 0.1746], ["N", 0.0, 0.5, 0.1889], ["N", 0.1667, 0.8333, 0.1889], ["N", 0.0, 0.0, 0.1889], ["N", 0.1667, 0.3333, 0.1889], ["N", 0.3333, 0.6667, 0.1889], ["N", 0.3333, 0.1667, 0.1889], ["N", 0.5, 0.5, 0.1889], ["N", 0.6667, 0.8333, 0.1889], ["N", 0.5, 0.0, 0.1889], ["N", 0.6667, 0.3333, 0.1889], ["N", 0.8333, 0.6667, 0.1889], ["N", 0.8333, 0.1667, 0.1889], ["Ga", 0.0, 0.5, 0.2328], ["Ga", 0.1667, 0.8333, 0.2328], ["Ga", 0.0, 0.0, 0.2328], ["Ga", 0.1667, 0.3333, 0.2328], ["Ga", 0.3333, 0.6667, 0.2328], ["Ga", 0.3333, 0.1667, 0.2328], ["Ga", 0.5, 0.5, 0.2328], ["Ga", 0.6667, 0.8333, 0.2328], ["Ga", 0.5, 0.0, 0.2328], ["Ga", 0.6667, 0.3333, 0.2328], ["Ga", 0.8333, 0.6667, 0.2328], ["Ga", 0.8333, 0.1667, 0.2328], ["N", 0.1667, 0.6667, 0.2471], ["N", 0.3333, 1.0, 0.2471], ["N", 0.1667, 0.1667, 0.2471], ["N", 0.3333, 0.5, 0.2471], ["N", 0.5, 0.8333, 0.2471], ["N", 0.5, 0.3333, 0.2471], ["N", 0.6667, 0.6667, 0.2471], ["N", 0.8333, 1.0, 0.2471], ["N", 0.6667, 0.1667, 0.2471], ["N", 0.8333, 0.5, 0.2471], ["N", 0.0, 0.8333, 0.2471], ["N", 1.0, 0.3333, 0.2471], ["H", 0.3333, 1.0, 0.27], ["H", 0.1667, 0.1667, 0.27], ["H", 0.3333, 0.5, 0.27], ["H", 0.5, 0.8333, 0.27], ["H", 0.6667, 0.6667, 0.27], ["H", 0.6667, 0.1667, 0.27], ["H", 0.8333, 0.5, 0.27], ["H", 0.0, 0.8333, 0.27], ["H", 1.0, 0.3333, 0.27], ["O", 0.4149, 0.6967, 0.8523], ["O", 0.9121, 0.7573, 0.723], ["O", 0.7253, 0.35, 0.6708], ["Be", 0.8877, 0.8343, 0.75], ["O", 0.2945, 0.5126, 0.7146], ["Y", 0.4483, 0.3074, 0.7069], ["O", 0.2071, 0.3926, 0.9588], ["O", 0.4888, 0.4995, 0.6752], ["O", 0.1545, 0.834, 0.6718], ["O", 0.1823, 0.2907, 0.8432], ["Be", 0.5014, 0.8221, 0.6799], ["O", 0.0475, 0.7278, 0.7977], ["O", 0.8411, 0.1595, 0.9575], ["Y", 0.8334, 0.3333, 0.9346], ["O", 0.4777, 0.9479, 0.6686], ["Be", 0.5003, 0.998, 0.7042], ["O", 0.5046, 0.2111, 0.847], ["O", 0.2039, 0.3483, 0.6689], ["O", 0.382, 0.6747, 0.9574], ["O", 0.5613, 0.4657, 0.8839], ["O", 0.6734, 0.4451, 0.7261], ["O", 0.6795, 0.224, 0.899], ["O", 0.8121, 0.6555, 0.6683], ["Be", 0.8896, 0.682, 0.7975], ["O", 0.3533, 0.5027, 0.9122], ["O", 0.3327, 0.1529, 0.955], ["O", 0.7896, 0.898, 0.732], ["Y", 0.1691, 0.0024, 0.7933], ["Be", 0.3378, 0.4984, 0.6806], ["Y", 0.7761, 0.9109, 0.8231], ["Be", 0.0919, 0.2024, 0.8112], ["Y", 0.6917, 0.6966, 0.7004], ["O", 0.3092, 0.1722, 0.6694], ["Y", 0.2257, 0.6971, 0.6885], ["O", 0.0216, 0.9896, 0.755], ["Be", 0.4107, 0.5273, 0.7357], ["O", 0.7314, 0.7484, 0.8565], ["O", 0.1412, 0.513, 0.7776], ["Y", 0.6089, 0.5744, 0.7814], ["Y", 0.8446, 0.0158, 0.9252], ["O", 0.1023, 0.5278, 0.8424], ["Y", 0.1226, 0.9507, 0.7085], ["O", 0.8077, 0.6594, 0.9621], ["O", 0.7789, 0.5306, 0.8069], ["Y", 0.9831, 0.2824, 0.8615], ["Y", 0.253, 0.2621, 0.9272], ["Be", 0.8661, 0.3412, 0.6772], ["Be", 0.8258, 0.7655, 0.8831], ["Be", 0.8614, 0.1858, 0.7871], ["O", 0.2374, 0.939, 0.7504], ["Y", 0.9925, 0.7202, 0.9275], ["O", 0.4978, 0.9573, 0.9582], ["O", 0.027, 0.0464, 0.6725], ["O", 0.5634, 0.747, 0.799], ["Be", 0.3589, 0.303, 0.7791], ["O", 0.8295, 0.5171, 0.9077], ["O", 0.7847, 0.2687, 0.7787], ["Be", 0.3748, 0.5271, 0.9495], ["O", 0.0153, 0.0342, 0.8209], ["O", 0.3303, 0.7621, 0.8076], ["O", 0.6605, 0.0537, 0.7156], ["Be", 0.3658, 0.0762, 0.8641], ["O", 0.9823, 0.1788, 0.7379], ["O", 0.6673, 0.3445, 0.9598], ["Be", 0.4803, 0.8016, 0.8212], ["O", 0.9845, 0.8241, 0.8843], ["O", 0.6597, 0.8476, 0.6719], ["O", 0.0114, 0.5057, 0.6684], ["Be", 0.1827, 0.1982, 0.6808], ["Y", 0.8441, 0.0636, 0.6959], ["Y", 0.2101, 0.7406, 0.7675], ["O", 0.4809, 0.4863, 0.961], ["O", 0.2387, 0.9825, 0.84], ["Y", 0.6846, 0.2453, 0.735], ["O", 0.4059, 0.1789, 0.7799], ["Y", 0.3993, 0.3331, 0.8528], ["O", 0.1701, 0.8445, 0.958], ["O", 0.3042, 0.1556, 0.8869], ["O", 0.5054, 0.0168, 0.7679], ["Y", 0.085, 0.4095, 0.734], ["O", 0.9877, 0.2611, 0.8075], ["O", 0.9387, 0.9307, 0.9567], ["O", 0.5909, 0.9669, 0.8287], ["O", 0.4595, 0.116, 0.7187], ["O", 0.4248, 0.4279, 0.8082], ["O", 0.7551, 0.7453, 0.915], ["Y", 0.2306, 0.7711, 0.8552], ["Y", 0.8813, 0.5579, 0.7025], ["Y", 0.0863, 0.034, 0.8677], ["O", 0.189, 0.2205, 0.7809], ["Y", 0.645, 0.494, 0.9331], ["O", 0.8318, 0.05, 0.8697], ["Be", 0.7859, 0.7846, 0.9512], ["O", 0.0566, 0.138, 0.9067], ["O", 0.7992, 0.2969, 0.8399], ["Y", 0.94, 0.4595, 0.8065], ["Y", 0.5899, 0.8784, 0.7536], ["O", 0.2077, 0.184, 0.7174], ["O", 0.3799, 0.6609, 0.6655], ["Y", 0.543, 0.6757, 0.8872], ["O", 0.6693, 0.8286, 0.9609], ["Be", 0.3995, 0.061, 0.7535], ["Be", 0.5346, 0.8367, 0.9466], ["Y", 0.7148, 0.3917, 0.8688], ["Y", 0.2732, 0.5268, 0.817], ["O", 0.7958, 0.0296, 0.7796], ["Be", 0.895, 0.0292, 0.7541], ["O", 0.4259, 0.8268, 0.7151], ["O", 0.827, 0.765, 0.7823], ["Y", 0.6175, 0.0303, 0.8767], ["O", 0.0064, 0.3772, 0.9037], ["O", 0.0933, 0.6231, 0.7267], ["O", 0.0091, 0.5286, 0.9573], ["O", 0.5842, 0.8723, 0.9111], ["O", 0.1773, 0.7264, 0.9033], ["O", 0.8683, 0.2131, 0.664], ["Be", 0.1179, 0.1596, 0.7472], ["O", 0.4189, 0.4056, 0.7505], ["Y", 0.1767, 0.551, 0.9253], ["Y", 0.5832, 0.1485, 0.8074], ["Y", 0.3488, 0.9811, 0.9311], ["O", 0.3949, 0.9684, 0.8813], ["O", 0.5512, 0.6609, 0.7394], ["O", 0.8843, 0.3522, 0.7134]]}, "structure_after_r2scan": {"lattice_angstrom": [[9.567, 5.524, 0.0], [-9.567, 5.524, 0.0], [0.0, 0.0, 44.631]], "sites_fractional": [["Ga", 0.0033, 0.504, 0.6276], ["Ga", 0.1654, 0.8386, 0.6305], ["Ga", 0.0026, 0.0058, 0.6303], ["Ga", 0.1675, 0.335, 0.6277], ["Ga", 0.3407, 0.6671, 0.6244], ["Ga", 0.3314, 0.1684, 0.6295], ["Ga", 0.4993, 0.4993, 0.6318], ["Ga", 0.6654, 0.8354, 0.6288], ["Ga", 0.4993, 0.0005, 0.6288], ["Ga", 0.6749, 0.3373, 0.6314], ["Ga", 0.8313, 0.6665, 0.6284], ["Ga", 0.8365, 0.1744, 0.6253], ["N", 0.1721, 0.6735, 0.6152], ["N", 0.3326, 0.0022, 0.6152], ["N", 0.1657, 0.1676, 0.6136], ["N", 0.3369, 0.4979, 0.6133], ["N", 0.5039, 0.8376, 0.6128], ["N", 0.5045, 0.3358, 0.617], ["N", 0.6624, 0.6669, 0.6153], ["N", 0.8341, 0.0016, 0.6153], ["N", 0.6645, 0.1678, 0.6142], ["N", 0.8362, 0.5032, 0.6137], ["N", 0.9992, 0.8372, 0.6155], ["N", 0.0059, 0.3402, 0.6125], ["Ga", 0.1668, 0.668, 0.5707], ["Ga", 0.333, 0.0003, 0.5712], ["Ga", 0.1664, 0.1665, 0.5705], ["Ga", 0.3342, 0.4987, 0.5701], ["Ga", 0.5015, 0.8349, 0.5698], ["Ga", 0.5012, 0.3341, 0.572], ["Ga", 0.6652, 0.6661, 0.5711], ["Ga", 0.8338, 0.9996, 0.5708], ["Ga", 0.6654, 0.1671, 0.5706], ["Ga", 0.8331, 0.4999, 0.5705], ["Ga", 0.0001, 0.8342, 0.5712], ["Ga", 0.0017, 0.3349, 0.5696], ["N", 0.0, 0.5, 0.5561], ["N", 0.1667, 0.8333, 0.5561], ["N", 0.0, 0.0, 0.5561], ["N", 0.1667, 0.3333, 0.5561], ["N", 0.3333, 0.6667, 0.5561], ["N", 0.3333, 0.1667, 0.5561], ["N", 0.5, 0.5, 0.5561], ["N", 0.6667, 0.8333, 0.5561], ["N", 0.5, 0.0, 0.5561], ["N", 0.6667, 0.3333, 0.5561], ["N", 0.8333, 0.6667, 0.5561], ["N", 0.8333, 0.1667, 0.5561], ["Ga", 0.0, 0.5, 0.5123], ["Ga", 0.1667, 0.8333, 0.5123], ["Ga", 0.0, 0.0, 0.5123], ["Ga", 0.1667, 0.3333, 0.5123], ["Ga", 0.3333, 0.6667, 0.5123], ["Ga", 0.3333, 0.1667, 0.5123], ["Ga", 0.5, 0.5, 0.5123], ["Ga", 0.6667, 0.8333, 0.5123], ["Ga", 0.5, 0.0, 0.5123], ["Ga", 0.6667, 0.3333, 0.5123], ["Ga", 0.8333, 0.6667, 0.5123], ["Ga", 0.8333, 0.1667, 0.5123], ["N", 0.1667, 0.6667, 0.4979], ["N", 0.3333, 1.0, 0.4979], ["N", 0.1667, 0.1667, 0.4979], ["N", 0.3333, 0.5, 0.4979], ["N", 0.5, 0.8333, 0.4979], ["N", 0.5, 0.3333, 0.4979], ["N", 0.6667, 0.6667, 0.4979], ["N", 0.8333, 1.0, 0.4979], ["N", 0.6667, 0.1667, 0.4979], ["N", 0.8333, 0.5, 0.4979], ["N", 0.0, 0.8333, 0.4979], ["N", 1.0, 0.3333, 0.4979], ["Ga", 0.1667, 0.6667, 0.4541], ["Ga", 0.3333, 1.0, 0.4541], ["Ga", 0.1667, 0.1667, 0.4541], ["Ga", 0.3333, 0.5, 0.4541], ["Ga", 0.5, 0.8333, 0.4541], ["Ga", 0.5, 0.3333, 0.4541], ["Ga", 0.6667, 0.6667, 0.4541], ["Ga", 0.8333, 1.0, 0.4541], ["Ga", 0.6667, 0.1667, 0.4541], ["Ga", 0.8333, 0.5, 0.4541], ["Ga", 0.0, 0.8333, 0.4541], ["Ga", 1.0, 0.3333, 0.4541], ["N", 0.0, 0.5, 0.4397], ["N", 0.1667, 0.8333, 0.4397], ["N", 0.0, 0.0, 0.4397], ["N", 0.1667, 0.3333, 0.4397], ["N", 0.3333, 0.6667, 0.4397], ["N", 0.3333, 0.1667, 0.4397], ["N", 0.5, 0.5, 0.4397], ["N", 0.6667, 0.8333, 0.4397], ["N", 0.5, 0.0, 0.4397], ["N", 0.6667, 0.3333, 0.4397], ["N", 0.8333, 0.6667, 0.4397], ["N", 0.8333, 0.1667, 0.4397], ["Ga", 0.0, 0.5, 0.3959], ["Ga", 0.1667, 0.8333, 0.3959], ["Ga", 0.0, 0.0, 0.3959], ["Ga", 0.1667, 0.3333, 0.3959], ["Ga", 0.3333, 0.6667, 0.3959], ["Ga", 0.3333, 0.1667, 0.3959], ["Ga", 0.5, 0.5, 0.3959], ["Ga", 0.6667, 0.8333, 0.3959], ["Ga", 0.5, 0.0, 0.3959], ["Ga", 0.6667, 0.3333, 0.3959], ["Ga", 0.8333, 0.6667, 0.3959], ["Ga", 0.8333, 0.1667, 0.3959], ["N", 0.1667, 0.6667, 0.3815], ["N", 0.3333, 1.0, 0.3815], ["N", 0.1667, 0.1667, 0.3815], ["N", 0.3333, 0.5, 0.3815], ["N", 0.5, 0.8333, 0.3815], ["N", 0.5, 0.3333, 0.3815], ["N", 0.6667, 0.6667, 0.3815], ["N", 0.8333, 1.0, 0.3815], ["N", 0.6667, 0.1667, 0.3815], ["N", 0.8333, 0.5, 0.3815], ["N", 0.0, 0.8333, 0.3815], ["N", 1.0, 0.3333, 0.3815], ["H", 0.3333, 1.0, 0.3587], ["H", 0.1667, 0.1667, 0.3587], ["H", 0.3333, 0.5, 0.3587], ["H", 0.5, 0.8333, 0.3587], ["H", 0.6667, 0.6667, 0.3587], ["H", 0.6667, 0.1667, 0.3587], ["H", 0.8333, 0.5, 0.3587], ["H", 0.0, 0.8333, 0.3587], ["H", 1.0, 0.3333, 0.3587], ["Ga", 0.001, 0.503, 0.9987], ["Ga", 0.1658, 0.8329, 0.9989], ["Ga", 0.9893, 0.987, 0.9973], ["Ga", 0.1667, 0.337, 0.9997], ["Ga", 0.3376, 0.6668, 0.9996], ["Ga", 0.3316, 0.1637, 0.9972], ["Ga", 0.497, 0.4971, 0.0029], ["Ga", 0.6652, 0.8304, 0.002], ["Ga", 0.4999, 0.9938, 0.999], ["Ga", 0.6627, 0.3297, 0.0011], ["Ga", 0.8296, 0.6605, 0.0031], ["Ga", 0.832, 0.1615, 0.9994], ["N", 0.1697, 0.6673, 0.0131], ["N", 0.3342, 0.9994, 0.0131], ["N", 0.1605, 0.1614, 0.011], ["N", 0.3316, 0.5, 0.0158], ["N", 0.4997, 0.8309, 0.0153], ["N", 0.4948, 0.3277, 0.0147], ["N", 0.6642, 0.6637, 0.0161], ["N", 0.8326, 0.9978, 0.0148], ["N", 0.6648, 0.1622, 0.0137], ["N", 0.833, 0.4955, 0.015], ["N", 0.9991, 0.8295, 0.0145], ["N", 0.9978, 0.3333, 0.0132], ["Ga", 0.1673, 0.6669, 0.0574], ["Ga", 0.3338, 0.0003, 0.0572], ["Ga", 0.1657, 0.1656, 0.0566], ["Ga", 0.3328, 0.5004, 0.0587], ["Ga", 0.4996, 0.8331, 0.0585], ["Ga", 0.4988, 0.3318, 0.0582], ["Ga", 0.6662, 0.6666, 0.0591], ["Ga", 0.834, 0.0002, 0.0581], ["Ga", 0.6663, 0.1655, 0.0577], ["Ga", 0.8337, 0.4992, 0.0585], ["Ga", 0.0007, 0.8338, 0.0581], ["Ga", 0.9996, 0.3336, 0.0574], ["N", 0.0, 0.5, 0.0725], ["N", 0.1667, 0.8333, 0.0725], ["N", 0.0, 0.0, 0.0725], ["N", 0.1667, 0.3333, 0.0725], ["N", 0.3333, 0.6667, 0.0725], ["N", 0.3333, 0.1667, 0.0725], ["N", 0.5, 0.5, 0.0725], ["N", 0.6667, 0.8333, 0.0725], ["N", 0.5, 0.0, 0.0725], ["N", 0.6667, 0.3333, 0.0725], ["N", 0.8333, 0.6667, 0.0725], ["N", 0.8333, 0.1667, 0.0725], ["Ga", 0.0, 0.5, 0.1164], ["Ga", 0.1667, 0.8333, 0.1164], ["Ga", 0.0, 0.0, 0.1164], ["Ga", 0.1667, 0.3333, 0.1164], ["Ga", 0.3333, 0.6667, 0.1164], ["Ga", 0.3333, 0.1667, 0.1164], ["Ga", 0.5, 0.5, 0.1164], ["Ga", 0.6667, 0.8333, 0.1164], ["Ga", 0.5, 0.0, 0.1164], ["Ga", 0.6667, 0.3333, 0.1164], ["Ga", 0.8333, 0.6667, 0.1164], ["Ga", 0.8333, 0.1667, 0.1164], ["N", 0.1667, 0.6667, 0.1307], ["N", 0.3333, 1.0, 0.1307], ["N", 0.1667, 0.1667, 0.1307], ["N", 0.3333, 0.5, 0.1307], ["N", 0.5, 0.8333, 0.1307], ["N", 0.5, 0.3333, 0.1307], ["N", 0.6667, 0.6667, 0.1307], ["N", 0.8333, 1.0, 0.1307], ["N", 0.6667, 0.1667, 0.1307], ["N", 0.8333, 0.5, 0.1307], ["N", 0.0, 0.8333, 0.1307], ["N", 1.0, 0.3333, 0.1307], ["Ga", 0.1667, 0.6667, 0.1746], ["Ga", 0.3333, 1.0, 0.1746], ["Ga", 0.1667, 0.1667, 0.1746], ["Ga", 0.3333, 0.5, 0.1746], ["Ga", 0.5, 0.8333, 0.1746], ["Ga", 0.5, 0.3333, 0.1746], ["Ga", 0.6667, 0.6667, 0.1746], ["Ga", 0.8333, 1.0, 0.1746], ["Ga", 0.6667, 0.1667, 0.1746], ["Ga", 0.8333, 0.5, 0.1746], ["Ga", 0.0, 0.8333, 0.1746], ["Ga", 1.0, 0.3333, 0.1746], ["N", 0.0, 0.5, 0.1889], ["N", 0.1667, 0.8333, 0.1889], ["N", 0.0, 0.0, 0.1889], ["N", 0.1667, 0.3333, 0.1889], ["N", 0.3333, 0.6667, 0.1889], ["N", 0.3333, 0.1667, 0.1889], ["N", 0.5, 0.5, 0.1889], ["N", 0.6667, 0.8333, 0.1889], ["N", 0.5, 0.0, 0.1889], ["N", 0.6667, 0.3333, 0.1889], ["N", 0.8333, 0.6667, 0.1889], ["N", 0.8333, 0.1667, 0.1889], ["Ga", 0.0, 0.5, 0.2328], ["Ga", 0.1667, 0.8333, 0.2328], ["Ga", 0.0, 0.0, 0.2328], ["Ga", 0.1667, 0.3333, 0.2328], ["Ga", 0.3333, 0.6667, 0.2328], ["Ga", 0.3333, 0.1667, 0.2328], ["Ga", 0.5, 0.5, 0.2328], ["Ga", 0.6667, 0.8333, 0.2328], ["Ga", 0.5, 0.0, 0.2328], ["Ga", 0.6667, 0.3333, 0.2328], ["Ga", 0.8333, 0.6667, 0.2328], ["Ga", 0.8333, 0.1667, 0.2328], ["N", 0.1667, 0.6667, 0.2471], ["N", 0.3333, 1.0, 0.2471], ["N", 0.1667, 0.1667, 0.2471], ["N", 0.3333, 0.5, 0.2471], ["N", 0.5, 0.8333, 0.2471], ["N", 0.5, 0.3333, 0.2471], ["N", 0.6667, 0.6667, 0.2471], ["N", 0.8333, 1.0, 0.2471], ["N", 0.6667, 0.1667, 0.2471], ["N", 0.8333, 0.5, 0.2471], ["N", 0.0, 0.8333, 0.2471], ["N", 1.0, 0.3333, 0.2471], ["H", 0.3333, 1.0, 0.27], ["H", 0.1667, 0.1667, 0.27], ["H", 0.3333, 0.5, 0.27], ["H", 0.5, 0.8333, 0.27], ["H", 0.6667, 0.6667, 0.27], ["H", 0.6667, 0.1667, 0.27], ["H", 0.8333, 0.5, 0.27], ["H", 0.0, 0.8333, 0.27], ["H", 1.0, 0.3333, 0.27], ["O", 0.4181, 0.6546, 0.8502], ["O", 0.8983, 0.7513, 0.7237], ["O", 0.7197, 0.3477, 0.6714], ["Be", 0.8718, 0.8284, 0.7503], ["O", 0.2803, 0.5076, 0.7146], ["Y", 0.4311, 0.2989, 0.7075], ["O", 0.202, 0.3857, 0.9595], ["O", 0.4781, 0.4947, 0.6755], ["O", 0.1467, 0.8262, 0.6725], ["O", 0.1604, 0.2812, 0.8436], ["Be", 0.4929, 0.8197, 0.6795], ["O", 0.0377, 0.7344, 0.801], ["O", 0.832, 0.1534, 0.958], ["Y", 0.8252, 0.3252, 0.9343], ["O", 0.4797, 0.9528, 0.6687], ["Be", 0.4941, 0.995, 0.7045], ["O", 0.487, 0.2035, 0.8472], ["O", 0.1964, 0.3429, 0.6688], ["O", 0.373, 0.6672, 0.9574], ["O", 0.5512, 0.4564, 0.8847], ["O", 0.6612, 0.4467, 0.7253], ["O", 0.6677, 0.2103, 0.8994], ["O", 0.8071, 0.6563, 0.6685], ["Be", 0.8763, 0.6799, 0.7985], ["O", 0.3458, 0.4919, 0.9129], ["O", 0.3261, 0.1514, 0.9551], ["O", 0.7743, 0.8903, 0.7319], ["Y", 0.146, 0.9948, 0.7928], ["Be", 0.3271, 0.4934, 0.6805], ["Y", 0.7551, 0.8988, 0.8228], ["Be", 0.0714, 0.1945, 0.8107], ["Y", 0.6786, 0.687, 0.7008], ["O", 0.2987, 0.1657, 0.6698], ["Y", 0.2166, 0.6892, 0.6905], ["O", 0.0029, 0.9845, 0.7549], ["Be", 0.3961, 0.5197, 0.7355], ["O", 0.7315, 0.7438, 0.8563], ["O", 0.1261, 0.5119, 0.7794], ["Y", 0.5913, 0.5669, 0.7817], ["Y", 0.8277, 0.0054, 0.9254], ["O", 0.0669, 0.5114, 0.8437], ["Y", 0.1067, 0.9416, 0.7085], ["O", 0.8016, 0.6528, 0.962], ["O", 0.766, 0.5262, 0.8066], ["Y", 0.9561, 0.2705, 0.8611], ["Y", 0.2357, 0.2504, 0.927], ["Be", 0.8618, 0.3415, 0.678], ["Be", 0.8275, 0.7576, 0.8818], ["Be", 0.8383, 0.1748, 0.7866], ["O", 0.213, 0.9286, 0.75], ["Y", 0.9837, 0.7084, 0.9273], ["O", 0.4872, 0.9497, 0.9582], ["O", 0.0162, 0.0414, 0.6725], ["O", 0.5428, 0.7383, 0.7974], ["Be", 0.3429, 0.2954, 0.7794], ["O", 0.8174, 0.5043, 0.9075], ["O", 0.7526, 0.2498, 0.7788], ["Be", 0.3661, 0.5181, 0.9497], ["O", 0.9939, 0.0285, 0.8207], ["O", 0.3011, 0.7445, 0.8156], ["O", 0.6514, 0.0531, 0.7178], ["Be", 0.3482, 0.0721, 0.8638], ["O", 0.965, 0.1735, 0.7383], ["O", 0.661, 0.3373, 0.9602], ["Be", 0.4586, 0.7791, 0.823], ["O", 0.9876, 0.8088, 0.8807], ["O", 0.6509, 0.8422, 0.672], ["O", 0.0054, 0.5027, 0.6691], ["Be", 0.17, 0.1911, 0.6808], ["Y", 0.829, 0.0547, 0.6957], ["Y", 0.2086, 0.7445, 0.7712], ["O", 0.4793, 0.488, 0.9618], ["O", 0.2232, 0.9881, 0.839], ["Y", 0.675, 0.2497, 0.7338], ["O", 0.3902, 0.1667, 0.779], ["Y", 0.3837, 0.331, 0.8531], ["O", 0.1616, 0.8401, 0.9576], ["O", 0.2876, 0.1517, 0.8867], ["O", 0.4485, 0.9652, 0.771], ["Y", 0.0743, 0.4074, 0.7361], ["O", 0.9675, 0.2547, 0.8064], ["O", 0.9298, 0.9272, 0.9578], ["O", 0.5688, 0.947, 0.8301], ["O", 0.4481, 0.1075, 0.7201], ["O", 0.4086, 0.4116, 0.8078], ["O", 0.7646, 0.7474, 0.9144], ["Y", 0.1729, 0.7639, 0.8549], ["Y", 0.8758, 0.5591, 0.7027], ["Y", 0.0687, 0.0287, 0.8669], ["O", 0.172, 0.2141, 0.7809], ["Y", 0.6356, 0.484, 0.9337], ["O", 0.8122, 0.0394, 0.8705], ["Be", 0.7842, 0.7807, 0.9511], ["O", 0.0389, 0.1163, 0.908], ["O", 0.774, 0.2798, 0.8392], ["Y", 0.9147, 0.4451, 0.8062], ["Y", 0.5737, 0.8668, 0.7533], ["O", 0.1915, 0.1758, 0.7175], ["O", 0.3703, 0.6578, 0.6656], ["Y", 0.5404, 0.6639, 0.8875], ["O", 0.661, 0.8207, 0.9602], ["Be", 0.376, 0.0445, 0.7536], ["Be", 0.5203, 0.8244, 0.9465], ["Y", 0.6956, 0.3765, 0.869], ["Y", 0.2444, 0.5111, 0.82], ["O", 0.7759, 0.0196, 0.7797], ["Be", 0.8762, 0.0225, 0.754], ["O", 0.4224, 0.8235, 0.7138], ["O", 0.8119, 0.7602, 0.7827], ["Y", 0.5933, 0.0131, 0.8771], ["O", 0.9983, 0.3591, 0.9046], ["O", 0.0871, 0.6232, 0.729], ["O", 0.0027, 0.5217, 0.9569], ["O", 0.5653, 0.8564, 0.911], ["O", 0.1606, 0.7095, 0.9029], ["O", 0.8612, 0.2113, 0.6651], ["Be", 0.1, 0.1529, 0.747], ["O", 0.4018, 0.3971, 0.7504], ["Y", 0.1691, 0.5402, 0.9243], ["Y", 0.5495, 0.1229, 0.8073], ["Y", 0.3404, 0.9793, 0.9311], ["O", 0.3699, 0.9592, 0.8811], ["O", 0.5364, 0.652, 0.7393], ["O", 0.8776, 0.3554, 0.7146]]}, "definitions": "The barrier for holes is the channel's valence edge less the insulator's, and that for electrons is the insulator's conduction edge less the channel's. By our own rule, the glass's valence edge passes over one filled level for every 20 anions, which in oxides usually puts it 0.2 to 0.7 eV under the highest, and with nitrogen can put it further. Its conduction edge passes over up to as many empty levels that are spread over fewer than ten atoms.", "run_times": ["r²SCAN and HSE06 on the channel's crystal (4 atoms): 11 s on 16 vCPUs (Intel Xeon).", "melt, quench and vibrations of the glass with PET-MAD, 6 runs (115 atoms): 3,031 to 3,134 s each on 4 vCPUs (AMD EPYC).", "r²SCAN relaxation of the glass in the DFT code, 6 runs (115 atoms): 94 to 575 s each on 16 vCPUs (AMD EPYC, Intel Xeon).", "levels of the glass in the DFT code, once with HSE06 and twice with dielectric-dependent PBE0, 6 runs (115 atoms): 187 to 398 s each on 16 vCPUs (AMD EPYC, Intel Xeon).", "melt and quench of the insulator on the channel with PET-MAD, 10 runs (292 atoms): 877 to 1,833 s each on 16 vCPUs (AMD EPYC, Intel Xeon).", "r²SCAN relaxation of the stack in the DFT code, 10 runs (382 atoms): 341 to 875 s each on 16 vCPUs (AMD EPYC, Intel Xeon)."]}